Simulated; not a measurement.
{"formula": "La4P3F", "space_group": "Cmmm", "property": "plasma frequency and Fermi velocity", "method": {"name": "r²SCAN+rVV10", "program": "The DFT code and BoltzTraP2 26.3.1", "known_error": "In our tests on 28 metals, its plasma frequencies missed the measured ones by 13% in the median and were mostly too high, most of all in the magnets Fe and FeSn, at 1.7 and 2.6 times the measured."}, "notes": ["BoltzTraP2 interpolated the bands from 3048 irreducible k-points. The sums over the Fermi surface are at 300 K, without spin–orbit coupling. The plasma frequency is Drude's, unscreened. All electrons are taken to have one mean free path λ, which isn't calculated. Correlations that make electrons heavier are left out."], "structure": {"cell": {"a": 8.309, "b": 11.709, "c": 4.192}, "sites": [["La", "4g", 0.2546, 0, 0], ["La", "4j", 0, 0.2477, 0.5], ["P", "2c", 0.5, 0, 0.5], ["P", "4e", 0.25, 0.25, 0], ["F", "2d", 0, 0, 0.5]], "relaxed_in": "r²SCAN+rVV10", "starting_structure": "a calculated one from the Alexandria database"}, "values": {"plasma_frequency_eV": 3.3, "rms_fermi_velocity_1e5_m_per_s": 5.18, "resistivity_times_mean_free_path_1e-16_ohm_m2": 24.8, "lowest_plasma_frequency_eV": 3.17, "highest_plasma_frequency_eV": 3.48, "resistivity_times_mean_free_path_along_best_axis_1e-16_ohm_m2": 23.3, "resistivity_times_mean_free_path_along_worst_axis_1e-16_ohm_m2": 26.7}, "ground_state": {"method": "r²SCAN+rVV10", "program": "dft", "energy_above_hull_meV_per_atom": 44, "magnetic_order": "none"}, "notes_on_the_results": {"notes": ["The plasma frequency is 3.48 eV along b, 3.24 along c and 3.17 along a, with a root mean square of 3.30. On their own k-mesh, these sums have 0.40 states per eV and atom at the Fermi level.", "The resistivity times λ is 23.3 × 10⁻¹⁶ Ω m² along b, 24.6 along c and 26.7 along a, with a harmonic mean of 24.8."]}, "run_times": {"this_property": ["r²SCAN+rVV10 single point with band energies, 10 runs (8 atoms, 240 k-points): from 10 s (bands at 72 k-points) to 38 s (bands at 1,524 k-points) on 16 vCPUs (AMD EPYC), summing to 3.5 min.", "BoltzTraP2, band interpolation and Boltzmann transport, 5 runs (8 atoms): from 4 s (3 bands, 72 irreducible k-points) to 71 s (4 bands, 3,048 irreducible k-points) on 4 vCPUs (AMD EPYC), summing to 91 s.", "Together these used 62 vCPU-minutes."]}}